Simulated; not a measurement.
{"step": "Si2H6* + Cl* → SiH3SiH2* + HCl*", "covered_by": "Cl*, 14 in the cell, or 8.8 a nm²", "face": "MnP-type RhSi(011)", "about": "Part of a network of reactions for the thermal atomic layer deposition of RhSi on itself. The slab was cut from the crystal at rev-vdW-DF2's lattice (a = 5.570, b = 3.107, c = 6.393 Å), and is 7.0 Å thick, with its lowest 50% of atoms held and Si outermost. In rev-vdW-DF2 it had the lowest surface energy of 38 endings of 9 low-index faces that aren't polar, each in its smallest cell, at chemical potentials midway between those of the film's equilibria with its two neighbouring solids. In rev-vdW-DF2's tests of this slab with Cl, CO and an adatom, a finer k-mesh than the energies' moved an energy of adsorption by up to 0.02 eV (1.2%), and more held layers by 0.05 eV (3.8%), where the percentages are of those energies' mean size. The film is taken to be this form of the crystal, though it may grow in another, or be amorphous.", "method": "Plane-wave PAW DFT in our DFT code. rev-vdW-DF2 made the structures and vibrations, from starts that learned potentials proposed, and r²SCAN+rVV10, optB88-vdW and RPBE are single points on those structures. optB88-vdW is close kin to rev-vdW-DF2, so their agreement shows little. RPBE has no dispersion, so it binds large fragments too weakly, to the slab and to each other. A star marks what is adsorbed. Energies are electronic, with no zero-point energy unless they say so. PET-MAD ran with D3 dispersion. The slab is Rh48Si48, with its lowest 48 atoms held, in a cell of 1.58 nm² by 25 Å, with a dipole correction. Its k-mesh is 2×2 shifted for structures and 2×2 shifted for energies, which are extrapolated from a Gaussian smearing of 0.2 eV. Each energy had a search for lower electronic states. rev-vdW-DF2's also tested for a magnet, and the other methods have spin only where it found one. In a bond or a structure the slab's atoms are marked (s) and the layer's (l), and z is from the slab's highest atom under the layer alone. Atoms count as bonded within 1.22 times the sum of their covalent radii plus 0.1 Å, and hollows of different stacking aren't told apart. Wavenumbers are with the slab held still, so by the reduced mass the stretch of a bond to one of its atoms is too low, by up to about half where that atom is much the lighter. The layer is held still too, so the stretch of a heavy atom's bond to one of its light atoms can be several times too low. The layer's copies are spectators, and whatever the equation names is added to them. Every structure has that same count, which stay whole on the slab but are arranged anew, and its energy is taken against the layer alone, as its own search arranged it, which needn't be the lowest way. What is added can squeeze the spectators into the rest of a small cell, which can cost more than on a wide face at this coverage. Only a metal atom that is added, bare or in a complex, may bond to spectators, and not if one of its ligands is their like. Any other bond to one counts as another species, and so as another step. Whether such a layer would form, or last at a process's temperature, isn't tested here. Each reactant and product is at its lowest found, in a cell of its own with the whole layer. But Si2H6* was sought by landing the free molecule, so a lower form may lie behind a barrier. A path may pass through such a form, and the values still count from the given one.", "the_layer_alone_in_rev-vdW-DF2": {"copies_by_their_bonds": {"Cl to 1 Si": 8, "Cl to 2 Rh": 6}}, "search": "The learned potential PET-MAD began 18 scans and 40 guesses with the bonds half made, tried tops in 112 further arrangements of the spectators, and refined the lowest. A further search put DFT's top on the clean face among the spectators. DFT tried only the lowest few paths, and a lower one may exist. Moves between sites, of the spectators too, are taken to be faster than the step.", "known_errors": ["Against 15 barriers of small molecules on Ru, Rh, Ir and NiAl, derived from measurements (three are those of functionals that match molecular beams, one of them RPBE), the mean absolute error was 0.41 eV (46% of the mean size) in rev-vdW-DF2, 0.50 (55%) in r²SCAN+rVV10, 0.35 (39%) in optB88-vdW and 0.16 (18%) in RPBE. On average rev-vdW-DF2 put the 7 from the gas 0.56 eV (77%) too low, the 5 splittings on the surface 0.29 eV (31%) too low and the 3 recombinations 0.28 eV (22%) too high. In rev-vdW-DF2, 29 differences between them of over 0.2 eV (0.87 on average) were 58% off, and 86% had the right sign. So rev-vdW-DF2 missed our pass mark (0.2 eV and 25%, with differences under 50% off and 85% right in sign). RPBE met it. Trends between faces are barely tested. No measured case had a halogen, a precursor or a large ligand, or was on Mo or a silicide.", "That check is of clean faces. Among spectators only two values were checked, water's binding among O on Ru and CO's barrier to burning among O on Rh (with 0.44 of a layer, against the measured 0.5), and the mean absolute error was 0.18 eV (20% of the mean size) in rev-vdW-DF2, 0.33 (37%) in r²SCAN+rVV10, 0.18 (21%) in optB88-vdW and 0.27 (30%) in RPBE. These are too few for a pass.", "A lower arrangement may exist. A fragment that is no step's reactant has seldom had such a start.", "Of 161 random states and tops on covered faces, a search twice as long from another seed found one lower by over 0.1 eV for 29 (18%), by 1.12 eV at most, and only a higher one for 25. It found one for 1 of the 2 that had none.", "In 14 random cases with no spin in the narrower cells, VASP's r²SCAN+rVV10 gave the saddles' heights over their two ends within 0.008 eV of this program's on average (1.0% of their mean size), and 0.04 eV at worst."], "outcome": "The top is a saddle that was converged on DFT's forces, with a negative curvature along its mode. DFT relaxations from its two sides gave the structures before and after it. Those could stop at 0.05 eV/Å, so either may be a shelf and no true minimum. It's the highest point of a path of several stages, not all of which DFT followed.", "top_above_the_reactants_eV": {"covered": {"rev-vdW-DF2": 0.66, "r²SCAN+rVV10": 0.66, "optB88-vdW": 0.97, "RPBE": 1.55, "range": "0.89 eV, 93% of their mean size (0.31 eV without RPBE)"}, "clean": {"rev-vdW-DF2": 1.47, "r²SCAN+rVV10": 1.57, "optB88-vdW": 1.54, "RPBE": 1.55}}, "top_above_the_products_eV": {"covered": {"rev-vdW-DF2": 1.04, "r²SCAN+rVV10": 1.14, "optB88-vdW": 1.1, "RPBE": 1.11, "range": "0.10 eV, 9% of their mean size (0.10 eV without RPBE)"}, "clean": {"rev-vdW-DF2": 0.82, "r²SCAN+rVV10": 0.89, "optB88-vdW": 0.91, "RPBE": 0.99}}, "reaction_energy_eV": {"covered": {"rev-vdW-DF2": -0.38, "r²SCAN+rVV10": -0.48, "optB88-vdW": -0.14, "RPBE": 0.43, "range": "0.91 eV, 255% of their mean size (0.34 eV without RPBE)", "signs": "differ, but only by RPBE's"}}, "rise_of_the_top_from_the_clean_face_eV": {"rev-vdW-DF2": 1.05, "r²SCAN+rVV10": 1.17, "optB88-vdW": 1.03, "RPBE": 1.98, "range": "0.95 eV, 73% of their mean size (0.14 eV without RPBE)", "signs": "agree"}, "rates": {"about": "By transition-state theory, at kT/h over the highest in free energy of the top and the two sides, with no tunnelling, diffusion or count of equivalent paths. Where two fragments meet, a constant is per site, and is to be multiplied by both coverages. The adsorbate's atoms vibrate harmonically on a rigid slab, with imaginary modes and those under 50 cm⁻¹ raised to that, which understates the entropy of what is loosely bound. They leave out the layer's own vibrations and the entropy of its arrangements.", "°C": [200, 300, 400], "forward": {"rev-vdW-DF2_zero_point_change_to_the_top_eV": -0.08, "rev-vdW-DF2_prefactor_over_the_top_at_300_°C_per_s": "4.2e+10", "log10_rate_constant_per_s": {"rev-vdW-DF2": [4.5, 5.5, 6.3], "r²SCAN+rVV10": [4.5, 5.5, 6.3], "optB88-vdW": [1.2, 2.8, 4.0], "RPBE": [-5.0, -2.3, -0.4], "range": [9.5, 7.8, 6.7], "range_without_RPBE": [3.3, 2.7, 2.3]}}, "backward": {"rev-vdW-DF2_zero_point_change_to_the_top_eV": -0.1, "rev-vdW-DF2_prefactor_over_the_top_at_300_°C_per_s": "6.3e+12", "log10_rate_constant_per_s": {"rev-vdW-DF2": [2.7, 4.5, 5.8], "r²SCAN+rVV10": [1.6, 3.6, 5.0], "optB88-vdW": [2.1, 4.0, 5.3], "RPBE": [1.9, 3.9, 5.3], "range": [1.1, 0.9, 0.8], "range_without_RPBE": [1.1, 0.9, 0.8]}}}, "in_rev-vdW-DF2": {"apart": {"Si2H6*": "it lies clear of the slab", "Cl*": "Cl to 2 Rh", "HCl*": "Cl to 1 Rh", "SiH3SiH2*": "Si to 2 Rh and 1 Si; H to 1 Rh"}, "along_the_path": {"before": {"eV_against_the_top_on_the_structures_mesh": -0.81, "parting_Si1–H3_Å": 1.71, "forming_H3–Cl9_Å": 2.54, "bonded": "Si to 2 Rh; H to 1 Rh (×2); Cl to 1 Si"}, "top": {"eV_against_the_top_on_the_structures_mesh": 0.0, "parting_Si1–H3_Å": 2.02, "forming_H3–Cl9_Å": 1.53, "bonded": "Si to 2 Rh; H to 1 Rh; Cl to 1 Si"}, "after": {"eV_against_the_top_on_the_structures_mesh": -0.43, "parting_Si1–H3_Å": 3.08, "forming_H3–Cl9_Å": 1.39, "bonded": "Si to 2 Rh; H to 1 Rh; Cl to 1 Si"}}, "at_the_top": {"bonds_to_the_slab_Å": {"Si1–Rh(s)": [2.44, 2.51], "H2–Rh(s)": [1.7], "Cl9–Si(s)": [2.27]}, "own_bonds_Å": {"Si1–H2": 1.65, "Si1–H4": 1.48, "Si1–Si5": 2.39, "Si5–H6": 1.49, "Si5–H7": 1.49, "Si5–H8": 1.49, "H3–Cl9": 1.53}, "bader_charge_e": 0.12, "bader_charges_e": {"Si1": 1.2, "H2": -0.41, "H3": 0.2, "H4": -0.61, "Si5": 2.09, "H6": -0.62, "H7": -0.63, "H8": -0.63, "Cl9": -0.46}, "work_function_eV": {"the_layer_alone": 6.07, "with_it": 5.68}, "wavenumbers_cm-1": "763i 89 104 118 154 178 210 227 262 284 413 425 482 504 601 697 746 801 861 899 916 1303 1548 2154 2173 2199 2235", "to_the_nearest_spectators_Å": ["H4–Cl(l) 2.31", "H2–Cl(l) 2.63", "Cl9–Cl(l) 3.15"], "structure_Å": "Si1 0.00 0.00 1.21; H2 1.42 -0.81 0.99; H3 -0.71 1.88 1.35; H4 -0.85 -1.16 1.55; Si5 0.56 0.67 3.43; H6 1.24 -0.52 4.02; H7 1.39 1.90 3.55; H8 -0.76 0.88 4.10; Cl9 -1.23 3.15 2.03; Rh(s) -0.70 1.12 -0.84; Rh(s) 1.41 -0.78 -0.71; Si(s) -1.34 3.39 -0.22; Cl(l) -1.64 -3.26 1.01; Cl(l) 1.87 -3.15 2.10; Cl(l) -2.36 5.93 1.05"}}, "notes": ["Si2H6* is bound differently on the clean face (Si to 2 Rh and 1 Si (×2); H to 1 Rh (×2)), so the two faces' values are of unlike states.", "HCl* is bound differently on the clean face (no bond to the slab), so the two faces' values are of unlike states."], "doubts": ["Some of these results are doubtful; see the notes after them."], "notes_on_the_results": {"doubts": ["In rev-vdW-DF2 1 of 6 starts of Si2H6* didn't stay as they were. The lowest of those became SiH2SiH2* + 2 H*, 1.03 eV above the given state, which may be short-lived.", "In rev-vdW-DF2 4 of 6 starts of Si2H6* on the clean face didn't stay as they were. The lowest of those became SiH3SiH2* + H*, 0.06 eV above the given state, which may be short-lived.", "In rev-vdW-DF2 1 of 4 starts of SiH3SiH2* didn't stay as they were. The lowest of those became SiH2SiH2* + H*, 0.69 eV below the given state, which may be short-lived."]}, "run_times": ["a search for a fragment's layers with the learned potential PET-MAD (116 atoms): 2,883 s on 16 vCPUs (AMD EPYC).", "anneals by molecular dynamics, and relaxations with a learned potential, and not DFT (110 atoms): 41 s on one shared H100.", "relaxations with a learned potential, and not DFT (110 atoms): 1 s on one shared H100.", "rev-vdW-DF2 relaxation of a slab in our DFT code, 5 runs (110 atoms): 100 to 364 s each on 16 vCPUs (AMD EPYC, Intel Xeon).", "rev-vdW-DF2 single point on a slab in our DFT code, with a search for lower electronic states, 4 runs (110 to 119 atoms): 44 to 424 s each on 16 vCPUs (AMD EPYC, Intel Xeon).", "a search for a fragment's poses with the learned potential PET-MAD (104 atoms): 358 s on 16 vCPUs (AMD EPYC).", "a search for a step's saddles with the learned potential PET-MAD, 3 runs (105 to 119 atoms): 884 to 5,488 s each on 16 vCPUs (AMD EPYC, Intel Xeon).", "a search for a fragment's poses among spectators with the learned potential PET-MAD (118 atoms): 555 s on 16 vCPUs (AMD EPYC).", "rev-vdW-DF2 search for a saddle and its ends in our DFT code, with the learned potential PET-MAD choosing the steps (119 atoms): 620 s on 16 vCPUs (AMD EPYC).", "r²SCAN+rVV10 single point on a slab in our DFT code, with a search for lower electronic states, 2 runs (110 to 119 atoms): 237 to 350 s each on 16 vCPUs (Intel Xeon).", "optB88-vdW single point on a slab in our DFT code, with a search for lower electronic states, 2 runs (110 to 119 atoms): 40 to 144 s each on 16 vCPUs (AMD EPYC, Intel Xeon).", "RPBE single point on a slab in our DFT code, with a search for lower electronic states, 2 runs (110 to 119 atoms): 38 to 61 s each on 16 vCPUs (AMD EPYC, Intel Xeon).", "rev-vdW-DF2 force constants of an adsorbate by finite differences in our DFT code, 2 runs (119 atoms): 491 to 523 s each on 16 vCPUs (AMD EPYC)."]}